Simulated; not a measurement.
{"formula": "Sr2PtZn2", "space_group": "C2/m", "property": "orbital make-up of the electronic states", "method": {"name": "r²SCAN, with Löwdin's projections of the states", "program": "our DFT code", "known_error": "In our tests on 61 crystals, our DFT code and VASP agreed within 0.05 eV on a centre and 1 point on a share nine times in ten, but another choice of orbitals often changes a share by 10 to 60% of itself, and typically moves a centre by 0.1 eV, or by 0.3 for an early metal's d and 0.7 for a metal's p."}, "notes": ["Our DFT code projects the states on free atoms' orbitals, made orthogonal by Löwdin's method, and our own script averages over energy, so counts and shares are approximate.", "A shell's centre is the mean energy of the middle 80% of its filled states, over all its element's atoms, and its marks are the means around their 10% and 90% points. Its count includes its share of the bonds, so a formally empty shell has one too.", "In our tests against measurement (in arXiv:1505.05245 and arXiv:2007.11150), r²SCAN put the d states of Zn and Cd 1.6 to 3.2 eV too high.", "Energies are from the Fermi level, and states are counted down to −12 eV, or −17 for Zn 3d. A shell may have gaps between its marks, so its centre is a mean and needn't be a level. Weight in a distant band can pull a mark far out, and the centre too.", "Densities of states are of both spins, and are converged to about 5%, except beside narrow peaks and in dips. Those at the Fermi level are averaged over about 0.1 eV, so beside a steep edge they take in its tail.", "The empty d shell of Sr is projected on for the shares, and not for the counts.", "The d shell of Sr is wide enough to take in part of the neighbours' states, so its weight at the Fermi level can be too high.", "These states are calculated without spin–orbit coupling, which would split Pt 5d."], "caution": "Some of these results are doubtful; see the notes after them.", "structure": {"cell": {"a": 11.516, "b": 4.327, "c": 11.815, "beta": 115.89}, "sites": [["Sr", "4i", 0.0941, 0, 0.3846], ["Sr", "4i", 0.2976, 0, 0.8626], ["Pt", "4i", 0.4287, 0, 0.1854], ["Zn", "4i", 0.0398, 0, 0.9126], ["Zn", "4i", 0.3893, 0, 0.3815]], "relaxed_in": "r²SCAN", "starting_structure": "a calculated one from the Alexandria database"}, "values": {"filled_shells": {"Pt 5d": {"electrons_per_atom": 9.5, "centre_eV": -3.0, "lower_mark_eV": -4.0, "upper_mark_eV": -2.3}, "Zn 3d": {"electrons_per_atom": 10.0, "centre_eV": -7.44, "lower_mark_eV": -7.7, "upper_mark_eV": -7.3}}, "states_at_the_fermi_level_per_eV_per_atom": 0.6, "mean_states_per_eV_per_atom_in_ranges_from_the_fermi_level": {"−1.5 to 0 eV": 0.36, "−0.3 to 0 eV": 0.55, "0 to 0.3 eV": 0.59, "0 to 1.5 eV": 0.68}, "shares_at_the_fermi_level_percent": {"Sr 4d": 47, "Pt 5d": 6, "the rest": 47}, "states_at_the_fermi_level_per_eV_per_atom_of_its_element": {"Sr 4d": 0.71, "Pt 5d": 0.17, "Zn 3d": 0.007}}, "ground_state": {"method": "r²SCAN", "program": "our DFT code", "energy_above_hull_meV_per_atom": 20, "magnetic_order": "none"}, "notes_on_the_results": {"notes": ["Within 1.5 eV of the Fermi level the density of states, per eV and atom and averaged over about 0.1 eV, is highest (0.83) at +0.90 eV. Within 1.5 eV of the Fermi level it is lowest (0.18) at −1.30 eV.", "The rest of the states lies in shells that aren't named, such as most elements' outer s, or in no orbital, as between the atoms. At the Fermi level it is so large that the named shells are a poor description. Most metals' empty p shells aren't projected on, so their neighbours' counts and shares take in part of that weight.", "The remaining notes are on the crystal's structure and ground state.", "Another structure of this formula, one from Alexandria in space group C2/m too but with its atoms arranged differently, lies 9 meV per atom below the crystal."]}, "run_times": {"this_property": ["Our DFT code, r²SCAN single point with density of states, 2 runs (10 atoms, 9×9×9 k-mesh, 17×17×17 k-mesh for the density of states): 2.2 to 2.4 min each on 16 vCPUs (AMD EPYC).", "Of these, the runs added for the analysis of the shells (methods run: r²SCAN) used 35 vCPU-minutes.", "Of these, the runs added for the analysis of the Fermi level (methods run: r²SCAN) used 38 vCPU-minutes.", "A calculation may also rest on runs that weren't added for it."]}}